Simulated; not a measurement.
{"formula": "Sc2InSe4", "space_group": "Cmcm", "property": "Bader charges", "method": {"name": "r²SCAN, with Bader's analysis of the density", "program": "our DFT code", "known_error": "In our tests on over 100 crystals, our DFT code's and VASP's mean charges of an element differed by 0.01 e in the median, and by about 0.3 e at most, in perchlorates, where our DFT code's match a calculation with all the electrons."}, "notes": ["Sites are numbered by element in the order of the structure's list, and are given only where an element's atoms differ by 0.05 e or more.", "A Bader charge is not an oxidation state: in a salt it's usually smaller, and in an alloy it also counts how the atoms share the space.", "Our own script averages the atoms' charges, and gives any maximum of the density on a bond between two like atoms of a non-metal or metalloid to those atoms.", "Electrons between the atoms, as in an electride, count as an atom's unless the density has a maximum there."], "values": {"mean_charges_e": {"Sc": 1.8, "In": 0.98, "Se": -1.14}, "charges_of_unlike_sites_e": {"Se1": -1.27, "Se2": -1.01, "Se3": -1.15}, "mean_basin_volumes_Å3": {"Sc": 10.8, "In": 20.9, "Se": 31.0}}, "structure": {"cell": {"a": 3.829, "b": 12.826, "c": 13.564}, "sites": [["Sc", "8f", 0, 0.3645, 0.0648], ["In", "4c", 0, 0.1046, 0.25], ["Se", "4a", 0, 0, 0], ["Se", "4c", 0, 0.4477, 0.25], ["Se", "8f", 0, 0.272, 0.6141]], "relaxed_in": "r²SCAN", "starting_structure": "a calculated one from the Alexandria database"}, "ground_state": {"method": "r²SCAN", "program": "our DFT code", "energy_above_hull_meV_per_atom": 111, "magnetic_order": "none"}, "run_times": {"this_property": ["Our DFT code, r²SCAN single point with Bader charges (14 atoms, 324 k-points): 18 s on 16 vCPUs (AMD EPYC)."]}}